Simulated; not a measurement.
{"formula": "Tl2Ag2NpS4", "space_group": "C2/m", "property": "effective masses", "method": {"name": "r²SCAN without spin–orbit coupling or phonons, as the bare bands' conductivity masses, averaged over each edge's carriers at 300 K", "program": "The DFT code and BoltzTraP2 26.3.1", "known_error": "We have no test on magnets or on bands as narrow as its electrons', whose masses depend strongly on the functional, and whose real carriers often hop as small polarons."}, "notes": ["A carrier's mass is the harmonic mean over directions.", "The distance to the next band is the least at one k-point, among the states within 0.1 eV of the edge.", "A density-of-states mass is that of one band with both spins which would hold as many carriers.", "The moments are held in their order, which a real crystal may have lost at 300 K. Another order, even of nearly the same energy, can halve or double a heavy mass.", "In reality an actinide's 5f bands are much changed by spin–orbit coupling and by correlation, which are left out, so the figures for any edge that is made of them are only a rough guide.", "Coordinates of k are in the reciprocal axes of the conventional cell.", "The remaining notes are on the crystal's structure and ground state.", "A partly filled 5f shell has several states in r²SCAN, and a calculation can end in one that is up to 0.1 eV per atom above the lowest, with another gap and another ranking of the magnetic orders.", "The ground state's moments on neptunium are the spins alone, without the orbital moments that spin–orbit coupling brings. The real moments on neptunium, and their order, may be quite different, or they may vanish.", "r²SCAN puts the filled 5f levels of neptunium too high and the empty ones too low, so the real gap may be much wider than r²SCAN's.", "With spin–orbit coupling a gap in r²SCAN is usually too narrow, so it needn't be nearer the real one than the gap without.", "r²SCAN can choose the wrong magnetic order, or give one to a crystal that really has none."], "caution": "Some of these results are doubtful; see the notes after them.", "structure": {"cell": {"a": 15.039, "b": 4.112, "c": 7.675, "beta": 111.72}, "sites": [["Tl", "4i", 0.1391, 0, 0.5671], ["Ag", "4i", 0.3207, 0, 0.0262], ["Np", "2a", 0, 0, 0], ["S", "4i", 0.1931, 0, 0.1921], ["S", "4i", 0.4941, 0, 0.2337]], "relaxed_in": "r²SCAN", "starting_structure": "a calculated one from the Alexandria database"}, "values": {"electron_mass_mₑ": 3.9, "electron_masses_by_direction_mₑ": {"at 16° from the normal to the bc plane": 2.8, "along b": 3.1, "at 16° from c": 10}, "electron_density_of_states_mass_mₑ": 5.4, "effective_density_of_conduction_states_at_300_K_per_cm3": 3.2e+20, "conduction_bottom_at": "zone-boundary point k = (0.5, 0.5, −0.5)", "distance_to_the_next_conduction_band_of_its_spin_eV": 0.0, "distance_to_the_conduction_bottom_of_the_other_spin_eV": 0.68, "hole_mass_mₑ": 1.2, "hole_masses_by_direction_mₑ": {"along b": 0.59, "at 3° from a": 1.6, "at 3° from the normal to the ab plane": 7.9}, "hole_density_of_states_mass_mₑ": 1.1, "effective_density_of_valence_states_at_300_K_per_cm3": 2.7e+19, "valence_top_at": "Γ", "distance_to_the_next_valence_band_of_its_spin_eV": 0.17, "distance_to_the_valence_top_of_the_other_spin_eV": 0.26}, "ground_state": {"method": "r²SCAN", "program": "dft", "energy_above_hull_meV_per_atom": 3, "magnetic_order": "ferromagnetic"}, "notes_on_the_results": {"notes": ["The gap of these bands, 0.76 eV, is well under HSE06's, 1.68, so their edges may be other states than the real ones, or have other shapes."]}, "run_times": {"this_property": ["r²SCAN single point with band energies, 5 runs (9 atoms, 288 k-points, spin-polarised): from 1.8 min (bands at 320 k-points) to 3.0 min (bands at 293 k-points) on 16 vCPUs (Intel Xeon), summing to 11 min.", "BoltzTraP2, band interpolation and Boltzmann transport (9 atoms, 8 bands, 588 irreducible k-points): 12 s on 4 vCPUs (AMD EPYC).", "Together these used 3.1 vCPU-hours."]}}